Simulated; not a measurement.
{"formula": "Ca3La2Ru2", "space_group": "C2/m", "property": "orbital make-up of the electronic states", "method": {"name": "r²SCAN, with Löwdin's projections of the states", "program": "our DFT code", "known_error": "In our tests on 61 crystals, our DFT code and VASP agreed within 0.05 eV on a centre and 1 point on a share nine times in ten, but another choice of orbitals often changes a share by 10 to 60% of itself, and typically moves a centre by 0.1 eV, or by 0.3 for an early metal's d and 0.7 for a metal's p."}, "notes": ["Our DFT code projects the states on free atoms' orbitals, made orthogonal by Löwdin's method, and our own script averages over energy, so counts and shares are approximate.", "A shell's centre is the mean energy of the middle 80% of its filled states, over all its element's atoms, and its marks are the means around their 10% and 90% points. Its count includes its share of the bonds, so a formally empty shell has one too.", "Energies are from the Fermi level, and states are counted down to −12 eV, or −17 for La 5d. A shell may have gaps between its marks, so its centre is a mean and needn't be a level. Weight in a distant band can pull a mark far out, and the centre too.", "Densities of states are of both spins, and are converged to about 5%, except beside narrow peaks and in dips. Those at the Fermi level are averaged over about 0.1 eV, so beside a steep edge they take in its tail.", "The rest of the states lies in shells that aren't named, such as most elements' outer s, or in no orbital, as between the atoms. Most metals' empty p shells aren't projected on, so their neighbours' counts and shares take in part of that weight.", "The empty d shell of Ca is projected on for the shares, and not for the counts.", "The d shells of Ca and La are wide enough to take in part of the neighbours' states, so their weight in the filled states and at the Fermi level can be too high.", "The f shell of La is empty in the free atom, so its count is mixed in from other states, and its weight in the filled states and at the Fermi level depends much on the projection."], "values": {"filled_shells": {"La 5d": {"electrons_per_atom": 2.4, "centre_eV": -1.71, "lower_mark_eV": -2.7, "upper_mark_eV": -0.4}, "La 4f": {"electrons_per_atom": 0.3, "centre_eV": -1.49, "lower_mark_eV": -2.5, "upper_mark_eV": -0.6}, "Ru 4d": {"electrons_per_atom": 7.7, "centre_eV": -1.66, "lower_mark_eV": -2.6, "upper_mark_eV": -0.9}}, "states_at_the_fermi_level_per_eV_per_atom": 0.65, "mean_states_per_eV_per_atom_in_ranges_from_the_fermi_level": {"−1.5 to 0 eV": 1.18, "−0.3 to 0 eV": 0.79, "0 to 0.3 eV": 0.45, "0 to 1.5 eV": 0.76}, "shares_at_the_fermi_level_percent": {"Ca 3d": 26, "La 5d": 24, "Ru 4d": 19, "La 4f": 2, "the rest": 29}, "states_at_the_fermi_level_per_eV_per_atom_of_its_element": {"Ca 3d": 0.4, "La 5d": 0.53, "La 4f": 0.041, "Ru 4d": 0.43}}, "structure": {"cell": {"a": 12.916, "b": 3.913, "c": 8.987, "beta": 111.94}, "sites": [["Ca", "2a", 0, 0, 0], ["Ca", "4i", 0.1253, 0, 0.4185], ["La", "4i", 0.3168, 0, 0.1918], ["Ru", "4i", 0.3044, 0, 0.794]], "relaxed_in": "r²SCAN", "starting_structure": "a calculated one from the Alexandria database"}, "ground_state": {"method": "r²SCAN", "program": "our DFT code", "energy_above_hull_meV_per_atom": 49, "magnetic_order": "none"}, "notes_on_the_results": {"notes": ["Within 1.5 eV of the Fermi level the density of states, per eV and atom and averaged over about 0.1 eV, is highest (2.43) at −1.35 eV. It stays above half of that from −2.28 to −0.88 eV, which reaches beyond those 1.5 eV. Within 1.5 eV of the Fermi level it is lowest (0.41) at +0.20 eV."]}, "run_times": {"this_property": ["Our DFT code, r²SCAN single point with density of states, 2 runs (7 atoms, 500 k-points, 2,592-point k-mesh for the density of states): 48 to 50 s each on 16 vCPUs (AMD EPYC).", "Of these, the runs added for the analysis of the shells (methods run: r²SCAN) used 13 vCPU-minutes.", "Of these, the runs added for the analysis of the Fermi level (methods run: r²SCAN) used 13 vCPU-minutes.", "A calculation may also rest on runs that weren't added for it."]}}